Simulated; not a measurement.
{"property": "binding energies and charge levels of a defect pair", "host": "zinc-blende InP", "formula": "InP", "space_group": "F-43m", "defect": "Se on a site of P next to a vacancy of P", "symbol": "Se_P–v_P", "method": "The defects' values and the gaps are calculated by DFT, and not measured. The main ones are the hybrid HSE06's, with r²SCAN's beside them where those were obtained. The program is the DFT code, a plane-wave PAW code, at 420 eV, with one mean-value k-point in each supercell. In every functional the cell is held at r²SCAN's lattice, and the host's sites and the distances between them are r²SCAN's. At each charge r²SCAN relaxed many starts in the small cell (sites, bonds made or broken, spins and random moves), and the best of those in the main cell. HSE06 then relaxed the best few at the charges that might be stable, with further starts where a carrier might settle on one atom. In the main cell the lowest states' energies add r²SCAN's change from that k-point to a 2×2×2 mesh. Charged cells have Kumagai and Oba's correction (Phys. Rev. B 89, 195205), by our own code, with the static permittivity. Band edges are the perfect crystal's in the same functional, a hybrid's from a coarse mesh plus r²SCAN's change to a fine one, and they aren't shifted to the measured gap. As a check of the size, r²SCAN's lowest structures were relaxed again in the large cell. There is no spin–orbit coupling, dispersion term or vibrational energy. Each run's spin is collinear and fixed. Open shells with no net spin were tried only on dangling bonds in a covalent crystal, or where some moments had turned over by themselves. Holes on separate anions were mostly tried only with parallel spins, so their net spin is undecided.", "known_error": "Against 60 measured levels of pairs, most of them in Si and none a deep one in an oxide, this method's HSE06 missed by 0.09 eV on average and by at most 0.42, so close levels or spins may be in the wrong order, and 14 of the 60 came out metastable or at or beyond a band's edge. Against 18 measured binding energies HSE06 missed by 0.21 eV on average and by at most 0.74, nearly always binding too strongly. Other functionals' values weren't checked against measurements. Levels in wide-gap oxides and nitrides are probably less sure, since they move with the share of exact exchange. The large cell moved about 95% of r²SCAN's levels and bindings by 0.09 eV or less, though it tends to move a layered host's further. Searching 61 defects again, with three times the random moves, found a lower state in HSE06 for 5 of them, by 0.2 to 0.5 eV, and at 7 of 183 stable charges.", "definitions": "The two parts are nearest neighbours of their kinds of site, and an interstitial lies beside its partner or on an atom beside it. A binding energy is the separate parts' energy less the pair's, so it's positive where they attract. At a fixed charge the parts share it in the cheapest way that their counted states allow, which may leave a hole (h⁺) or an electron (e⁻) to the crystal. At a given Fermi level each has its own stable charge, and electrons come and go at that level. A neutral defect is the lowest of its neutral state and its charged ones with their carriers given to the crystal, at the band's edge or self-trapped. Each charge has the lowest sites, shape and spin that were found for it, so a level may join states on unlike sites. Levels are thermodynamic. Stable charges, structures and unlabelled values are HSE06's. A level at or just beyond an edge is of a localised state, and may lie inside the real gap, above all where HSE06's is too narrow. Another functional's values are for the same charges, from its own valence band, and may lie outside its own gap. They're left out where no such state was obtained in it, or its lowest isn't counted. A state isn't counted if a carrier has over 30% of its weight spread on the far half of the atoms, so shallow, hydrogen-like levels are missing, and such a donor or acceptor shows as charged across the gap. Nor is one in which the host breaks down at an extreme charge, by joining its anions with more holes than the parts bring or by further atoms leaving their sites, though most that have a milder charge's shape do count, as do most pairs with v_O at +2. Such states weren't searched in full. A state's energy is its cell's less the perfect cell's, with its electrons exchanged at the valence band's top and no reservoir for its atoms. Its nearest atoms are in Å from its middle. An atom's moment is the spin in its share of the cell, which can be a neighbour's dangling bond's. A small v is a vacancy.", "notes_with_values_in_HSE06_unless_they_name_another_method": ["Some of these results are doubtful; see the notes after them."], "band_gap_eV": {"HSE06": 1.35, "r2SCAN": 1.03}, "binding_energies": {"at_fixed_charge": [{"reaction": "Se_P(+1) + v_P(+1) → Se_P–v_P(+2)", "binding_eV": {"HSE06": -0.08, "r2SCAN": -0.07, "r2SCAN_in_the_large_cell": -0.07}}, {"reaction": "Se_P(+1) + v_P(-1) → Se_P–v_P(0)", "binding_eV": {"HSE06": 0.46, "r2SCAN": 0.43, "r2SCAN_in_the_large_cell": 0.42}}], "by_fermi_level_in_HSE06": [{"fermi_level": "the valence band's top", "reaction": "Se_P(+1) + v_P(+3) + 2 e⁻ → Se_P–v_P(+2)", "binding_eV": {"HSE06": -0.65}}, {"fermi_level": "mid-gap", "reaction": "Se_P(+1) + v_P(+1) → Se_P–v_P(+2)", "binding_eV": {"HSE06": -0.08}}, {"fermi_level": "the conduction band's bottom", "reaction": "Se_P(+1) + v_P(-1) → Se_P–v_P(0)", "binding_eV": {"HSE06": 0.46}}], "between_neutral_defects_in_HSE06": {"binding_eV": {"HSE06": 0.87}, "with_their_carriers_in_the_crystal": ["Se_P(+1)"]}}, "stable_charges_in_HSE06": [2, 0], "charge_transition_levels": [{"transition": "(+2/0)", "above_valence_band_eV": {"HSE06": 0.81, "r2SCAN": 0.52, "r2SCAN_in_the_large_cell": 0.52}, "below_conduction_band_in_HSE06_eV": 0.54}], "levels_of_metastable_charges_between": [{"transition": "(+2/+1)", "above_valence_band_eV": {"HSE06": 0.95, "r2SCAN": 0.63}, "below_conduction_band_in_HSE06_eV": 0.4}, {"transition": "(+1/0)", "above_valence_band_eV": {"HSE06": 0.67, "r2SCAN": 0.41}, "below_conduction_band_in_HSE06_eV": 0.68}], "levels_at_or_just_beyond_an_edge_in_HSE06": [{"transition": "(+4/+2)", "above_valence_band_eV": {"HSE06": -0.07, "r2SCAN": -0.4, "r2SCAN_in_the_large_cell": -0.39}, "below_conduction_band_in_HSE06_eV": 1.42}], "parts_alone": {"Se_P": {"stable_charges_in_HSE06": [1], "charge_transition_levels": []}, "v_P": {"stable_charges_in_HSE06": [3, 1, -1], "charge_transition_levels": [{"transition": "(+3/+1)", "above_valence_band_eV": {"HSE06": 0.29, "r2SCAN": -0.04, "r2SCAN_in_the_large_cell": -0.04}, "below_conduction_band_in_HSE06_eV": 1.06}, {"transition": "(+1/-1)", "above_valence_band_eV": {"HSE06": 1.08, "r2SCAN": 0.77, "r2SCAN_in_the_large_cell": 0.77}, "below_conduction_band_in_HSE06_eV": 0.27}], "levels_of_metastable_charges_between": [{"transition": "(+3/+2)", "above_valence_band_eV": {"HSE06": 0.46, "r2SCAN": 0.11, "r2SCAN_in_the_large_cell": 0.12}, "below_conduction_band_in_HSE06_eV": 0.89}, {"transition": "(+2/+1)", "above_valence_band_eV": {"HSE06": 0.11, "r2SCAN": -0.2, "r2SCAN_in_the_large_cell": -0.2}, "below_conduction_band_in_HSE06_eV": 1.24}, {"transition": "(+1/0)", "above_valence_band_eV": {"HSE06": 1.22, "r2SCAN": 0.86, "r2SCAN_in_the_large_cell": 0.85}, "below_conduction_band_in_HSE06_eV": 0.13}, {"transition": "(0/-1)", "above_valence_band_eV": {"HSE06": 0.95, "r2SCAN": 0.69, "r2SCAN_in_the_large_cell": 0.68}, "below_conduction_band_in_HSE06_eV": 0.4}]}}, "states": [{"method": "HSE06, with r²SCAN's change to the finer mesh in its energy", "charge": 4, "stable_for_fermi_levels_eV": null, "net_spin_μB": 0, "structure": "One Se lies on a 4-fold site of P, with 4 In at 2.62 to 2.80 Å. A 4-fold site of P is empty, 4.20 Å from the Se.", "energy_eV": {"HSE06": -3957.484}, "of_which_Kumagai_Oba_correction_eV": 1.29}, {"method": "HSE06, with r²SCAN's change to the finer mesh in its energy", "charge": 3, "stable_for_fermi_levels_eV": null, "net_spin_μB": 1, "structure": "One Se lies on a 4-fold site of P, with 4 In at 2.72 to 2.75 Å. A 4-fold site of P is empty, 4.16 Å from the Se. Its largest moments, in μB, are 0.43 on In.", "energy_eV": {"HSE06": -3957.401}, "of_which_Kumagai_Oba_correction_eV": 0.692}, {"method": "HSE06, with r²SCAN's change to the finer mesh in its energy", "charge": 2, "stable_for_fermi_levels_eV": [0.0, 0.81], "net_spin_μB": 0, "structure": "One Se lies on a 4-fold site of P, with 4 In at 2.70 to 2.81 Å. A 4-fold site of P is empty, 4.12 Å from the Se. Of the host's other atoms, these have drawn together: In–In from 4.18 to 3.38 Å.", "energy_eV": {"HSE06": -3957.629}, "of_which_Kumagai_Oba_correction_eV": 0.286, "nearest_atoms": ["Se -1.45 0.00 -1.46", "In 0.45 -1.17 0.25", "In 2.76 1.28 -0.01", "In -3.09 1.54 0.04", "In 0.03 1.57 -3.08", "In -3.06 -1.56 -3.05", "In -0.25 1.69 3.14", "In 3.19 -1.74 3.18"]}, {"method": "HSE06, with r²SCAN's change to the finer mesh in its energy", "charge": 1, "stable_for_fermi_levels_eV": null, "net_spin_μB": 1, "structure": "One Se lies on a 4-fold site of P, with 4 In at 2.68 to 3.11 Å. A 4-fold site of P is empty, 4.04 Å from the Se. Of the host's other atoms, these have drawn together: In–In from 4.18 to 3.16 Å and In–In from 4.18 to 3.31 Å. Its largest moments, in μB, are 0.22 on In, 0.19 on In and 0.13 on In.", "energy_eV": {"HSE06": -3956.676}, "of_which_Kumagai_Oba_correction_eV": 0.061}, {"method": "HSE06, with r²SCAN's change to the finer mesh in its energy", "charge": 0, "stable_for_fermi_levels_eV": [0.81, 1.35], "net_spin_μB": 0, "structure": "One Se lies on a 4-fold site of P, with 4 In at 2.68 to 3.37 Å. One In lies between the sites, with 2 P at 2.58 Å and 1 In at 2.95 Å. A 4-fold site of P is empty, 3.99 Å from the Se and 2.06 Å from the In. A 4-fold site of In is empty, 2.37 Å from the Se and 1.05 Å from the In. The two empty sites are 2.56 Å apart. Those two atoms are 3.37 Å apart. Of the host's other atoms, these have drawn together: In–In from 4.18 to 3.15 Å.", "energy_eV": {"HSE06": -3956.005}, "of_which_Kumagai_Oba_correction_eV": 0, "nearest_atoms": ["Se -0.75 1.56 -1.56", "In 0.93 -0.51 0.51", "In -2.36 -0.14 2.36", "In -2.36 -2.36 0.13", "In 0.86 -2.59 2.59", "P 2.14 1.64 1.29", "P 2.14 -1.29 -1.64", "In -2.37 0.18 -3.20", "In -2.37 3.20 -0.18", "In 0.68 3.19 -3.19"], "next_state_found": {"method": "HSE06, with r²SCAN's change to the finer mesh in its energy", "higher_by_eV": {"HSE06": 0.13}, "net_spin_μB": 0, "structure": "One Se lies on a 4-fold site of P, with 4 In at 2.70 to 2.79 Å. A 4-fold site of P is empty, 4.25 Å from the Se. Of the host's other atoms, these have drawn together: In–In from 4.18 to 3.11 Å and In–In from 4.18 to 3.09 Å."}}, {"method": "HSE06, with r²SCAN's change to the finer mesh in its energy", "charge": -1, "stable_for_fermi_levels_eV": null, "net_spin_μB": 1, "structure": "One Se lies on a 4-fold site of P, with 4 In at 2.66 to 3.43 Å. One In lies between the sites, with 2 P at 2.80 Å, 3 In at 2.83 to 3.11 Å and 1 Se at 3.43 Å. A 4-fold site of P is empty, 4.08 Å from the Se and 1.35 Å from the In. A 4-fold site of In is empty, 2.47 Å from the Se and 1.33 Å from the In. The two empty sites are 2.56 Å apart. Those two atoms are 3.43 Å apart. Its largest moments, in μB, are 0.20 on In, 0.19 on In and 0.10 on In.", "energy_eV": {"HSE06": -3954.387}, "of_which_Kumagai_Oba_correction_eV": 0.11}, {"method": "HSE06, with r²SCAN's change to the finer mesh in its energy", "charge": -2, "stable_for_fermi_levels_eV": null, "net_spin_μB": 0, "structure": "One Se lies on a 4-fold site of P, with 3 In at 2.66 Å. One In lies between the sites, with 3 In at 2.78 to 2.87 Å, 2 P at 2.98 to 3.00 Å and 1 Se at 3.49 Å. A 4-fold site of P is empty, 4.09 Å from the Se and 1.04 Å from the In. A 4-fold site of In is empty, 2.49 Å from the Se and 1.56 Å from the In. The two empty sites are 2.56 Å apart. Those two atoms are 3.49 Å apart.", "energy_eV": {"HSE06": -3952.915}, "of_which_Kumagai_Oba_correction_eV": 0.386}], "search": {"charges_tried": [-4, -3, -2, -1, 0, 1, 2, 3, 4, 5, 6], "r2SCAN_relaxations_in_the_small_cell": 546, "r2SCAN_relaxations_in_the_main_cell": 102, "HSE06_relaxations": 26}, "host_crystal": {"lattice": "relaxed in r²SCAN", "primitive_cell_Å": ["2.9536 -2.9536 0.0000", "-2.9536 0.0000 -2.9536", "2.9536 2.9536 0.0000"], "atoms_Å": ["In 0.0000 0.0000 0.0000", "P 1.4768 -1.4768 -1.4768"], "static_permittivity_in_r2SCAN_xx_yy_zz": [12.7, 12.7, 12.7], "supercells": {"small": {"atoms": 64, "nearest_image_Å": 11.8}, "main": {"atoms": 216, "nearest_image_Å": 17.7, "matrix": [[-3, -6, -3], [-3, 0, 3], [-3, 0, -3]], "k_point": [0.23, -0.23, -0.25]}, "large": {"atoms": 512, "nearest_image_Å": 23.6}}}, "notes_on_the_results": {"notes_with_values_in_HSE06_unless_they_name_another_method": ["Se_P–v_P(0) has more of the host's atoms off their sites than at +4, so its further carriers may be held by the rearranged host as much as by the defect."]}, "run_times": ["search of many r²SCAN relaxations, four at a time, in the small cell, 16 runs (63 to 64 atoms): 942 to 2,061 s each on 16 vCPUs (AMD EPYC).", "r²SCAN relaxation, in the main cell, 104 runs: 4 to 18 s each on one H100.", "HSE06 band edges, in the primitive cell (2 atoms): 10 s on 32 vCPUs (AMD EPYC).", "r²SCAN band edges, in the primitive cell, 2 runs (2 atoms): 5 to 24 s each on 32 vCPUs (AMD EPYC).", "HSE06 relaxation, in the main cell, 27 runs: 12 to 71 s each on one H100.", "r²SCAN single point, in the main cell on 2×2×2 k-points, 39 runs: 9 to 16 s each on one H100.", "r²SCAN single point, in the main cell, 14 runs: 4 to 7 s each on one H100.", "r²SCAN relaxation, in the large cell, 4 runs: 12 to 22 s each on one H100."]}